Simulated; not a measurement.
{"formula": "Y5Si3", "space_group": "I4/mcm", "property": "plasma frequency and Fermi velocity", "method": {"name": "r²SCAN", "program": "The DFT code and BoltzTraP2 26.3.1", "known_error": "In our tests on 28 metals, its plasma frequencies missed the measured ones by 13% in the median and were mostly too high, most of all in the magnets Fe and FeSn, at 1.7 and 2.6 times the measured."}, "notes": ["BoltzTraP2 interpolated the bands from 380 irreducible k-points. The sums over the Fermi surface are at 300 K, without spin–orbit coupling. The plasma frequency is Drude's, unscreened. All electrons are taken to have one mean free path λ, which isn't calculated. Correlations that make electrons heavier are left out.", "These are the figures of the magnetic order that is given, and can change much with that order."], "caution": "The crystal's structure or ground state is in some doubt; see the notes after the results.", "values": {"plasma_frequency_eV": 1.94, "rms_fermi_velocity_1e5_m_per_s": 1.92, "resistivity_times_mean_free_path_1e-16_ohm_m2": 28.2, "lowest_plasma_frequency_eV": 1.56, "highest_plasma_frequency_eV": 2.1, "resistivity_times_mean_free_path_along_best_axis_1e-16_ohm_m2": 24.3, "resistivity_times_mean_free_path_along_worst_axis_1e-16_ohm_m2": 41.1, "spin_polarisation_of_current_percent": 9}, "structure": {"cell": {"a": 7.552, "c": 13.634}, "sites": [["Y", "4c", 0, 0, 0], ["Y", "16l", 0.1711, 0.6711, 0.1442], ["Si", "4a", 0, 0, 0.25], ["Si", "8h", 0.375, 0.875, 0]], "relaxed_in": "r²SCAN", "starting_structure": "a calculated one from the Alexandria database"}, "ground_state": {"method": "r²SCAN", "program": "dft", "energy_above_hull_meV_per_atom": 62, "magnetic_order": "ferromagnetic"}, "notes_on_the_results": {"notes": ["The plasma frequency is 2.10 eV in the ab plane and 1.56 along c, with a root mean square of 1.94.", "The resistivity times λ is 24.3 × 10⁻¹⁶ Ω m² in the ab plane and 41.1 along c, with a harmonic mean of 28.2.", "The mean plasma frequency is 1.43 eV for the majority spin and 1.31 eV for the minority spin, which add in squares. In these sums the two spins have 0.78 and 0.17 states per eV and atom, with root-mean-square velocities of 1.57 and 3.08 × 10⁵ m/s. With one relaxation time, the current's spin polarisation is 9%, in favour of the majority spin.", "The remaining notes are on the crystal's structure and ground state.", "The crystal lies 62 meV per atom above another structure of this formula, one from the Materials Project in space group P6_3/mcm.", "DFT often gives a metal weak moments that the real one lacks, so this one's may not be real."]}, "run_times": {"this_property": ["r²SCAN single point with band energies, 7 runs (16 atoms, 256 k-points, spin-polarised): from 38 s (bands at 27 k-points) to 1.8 min (bands at 320 k-points) on 16 vCPUs (AMD EPYC), summing to 8.8 min.", "BoltzTraP2, band interpolation and Boltzmann transport, 4 runs (16 atoms, 21 bands): from 3 s (27 irreducible k-points) to 4 s (380 irreducible k-points) on 4 vCPUs (AMD EPYC), summing to 15 s.", "Together these used 2.4 vCPU-hours."]}}